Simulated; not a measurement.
{"formula": "Ca3Au2Zn", "space_group": "Pnma", "property": "relaxed structure and formation energy", "method": {"name": "r²SCAN", "program": "our DFT code", "known_error": "On alloys and other crystals with few anions or none in our tests, it missed measured formation enthalpies by 0.05 eV per atom and volumes by 1.5% on average. Its competing phases and elements may have used any of our builds. Put on one zero, their energies agreed within 0.13 meV per atom in nine of ten, but about one magnetic run in fifty ended in another state."}, "notes": ["A learned potential took the relaxation's first steps, and DFT finished it. No distortion of lower symmetry was looked for, except any that an order of spins or orbitals brings, so the crystal may be unstable against one.", "The values with spin–orbit coupling rest on a further run, with no atom moved. All the others leave it out. In our tests on six compounds, our DFT code and VASP differed by 0.01 eV per atom on average in the coupling's effect on the formation energy.", "The hull is built from a list of measured and predicted phases of these elements, in the same method. Most of those were relaxed by a learned potential and then loosely by DFT, which in a few left the potential's cell as it was.", "In our tests the cohesive energies of 22 transition metals missed by 0.4 eV per atom on average, and a compound carries its elements' errors in proportion.", "The states at the Fermi level are averaged over about 0.1 eV.", "A label such as Ca1 counts that element's sites, in the structure's order.", "The formation energy is relative to fcc Ca, fcc Au and hcp Zn.", "Our list of phases has no other structure of this formula, so none was compared."], "values": {"formation_energy_eV_per_atom": -0.657, "energy_above_hull_meV_per_atom": 19, "cohesive_energy_eV_per_atom": 3.08, "band_gap_eV": 0.0, "states_at_fermi_level_per_eV_per_atom": 0.6, "unenhanced_sommerfeld_coefficient_mJ_per_K2_per_mol_of_atoms": 1.42, "density_g_per_cm3": 6.22, "volume_Å3_per_atom": 25.79, "magnetic_order": "none", "formation_energy_with_spin_orbit_eV_per_atom": -0.668, "band_gap_with_spin_orbit_eV": 0.0, "states_at_fermi_level_with_spin_orbit_per_eV_per_atom": 0.58, "dimensions_of_bonding": 3, "is_polar": false, "nearest_neighbours_Å": {"Au–Zn": 2.59, "Ca–Zn": 3.04}, "neighbours": {"Ca1": "1 Zn at 3.10 Å, 5 Au (2 at 3.14, 2 at 3.19 and 1 at 3.22 Å) and 5 Ca (2 at 3.84, 2 at 3.85 and 1 at 3.93 Å)", "Ca2": "2 Zn at 3.04 Å, 5 Au (4 at 3.07 to 3.25 and 1 at 3.92 Å) and 5 Ca (1 at 3.70, 2 at 3.75 and 2 at 3.84 Å)", "Ca3": "3 Zn (1 at 3.11 and 2 at 3.18 Å), 5 Au (2 at 3.14, 2 at 3.19 and 1 at 3.22 Å) and 6 Ca at 3.70 to 3.98 Å", "Au1": "1 Zn at 2.61 Å and 8 Ca (7 at 3.14 to 3.22 and 1 at 3.92 Å)", "Au2": "2 Zn at 2.59 Å (114° apart) and 7 Ca at 3.07 to 3.25 Å", "Zn": "3 Au (2 at 2.59 and 1 at 2.61 Å) and 6 Ca at 3.04 to 3.18 Å"}, "lowest_mixture_of_other_formulas": [{"formula": "Ca5Au4", "space_group": "P2_1/c", "share_of_atoms": 0.75, "formation_energy_eV_per_atom": -0.795, "structure_is_from": "the Materials Project"}, {"formula": "CaZn2", "space_group": "Imma", "share_of_atoms": 0.25, "formation_energy_eV_per_atom": -0.318, "structure_is_from": "the Materials Project"}], "energy_above_that_mixture_meV_per_atom": 19}, "structure": {"cell": {"a": 11.908, "b": 4.339, "c": 11.981}, "sites": [["Ca", "4c", 0.0513, 0.25, 0.1226], ["Ca", "4c", 0.2052, 0.25, 0.8056], ["Ca", "4c", 0.3757, 0.25, 0.0637], ["Au", "4c", 0.308, 0.25, 0.4948], ["Au", "4c", 0.4778, 0.25, 0.8151], ["Zn", "4c", 0.128, 0.25, 0.3697]], "relaxed_in": "r²SCAN", "before_relaxation": {"source": "a calculated one from the Alexandria database", "space_group": "Pnma", "cell": {"a": 11.88, "b": 4.487, "c": 11.797}, "sites": [["Ca", "4c", 0.0479, 0.25, 0.1241], ["Ca", "4c", 0.2092, 0.25, 0.8044], ["Ca", "4c", 0.3748, 0.25, 0.0662], ["Au", "4c", 0.3095, 0.25, 0.5023], ["Au", "4c", 0.4787, 0.25, 0.8165], ["Zn", "4c", 0.1277, 0.25, 0.373]]}}, "notes_on_the_results": {"notes": ["The relaxed crystal is itself among the listed phases, one from Alexandria.", "No lower state came from starting with parallel or opposed spins."]}, "run_times": {"relaxation_and_ground_state": ["The learned potential PET-MAD, first guess at the structure, which DFT may not use (24 atoms): 12 s on 4 vCPUs (AMD EPYC).", "Our DFT code, r²SCAN single point (24 atoms, 20 k-points, spin-polarised): 1.7 min on 4 vCPUs (Intel Xeon).", "Our DFT code, r²SCAN single point, 13 runs: from 23 s to 2.0 min (both of those: 24 atoms, 72 k-points, spin-polarised, light settings) on 16 vCPUs, summing to 12 min.", "Our DFT code, r²SCAN relaxation (24 atoms, 84 k-points, 5 steps): 40 s on 16 vCPUs (Intel Xeon).", "Our DFT code, r²SCAN single point with band energies (24 atoms, 84 k-points, bands at 74 k-points): 73 s on 16 vCPUs (Intel Xeon).", "Our DFT code, r²SCAN single point with density of states (24 atoms, 32 k-points, 256-point k-mesh for the density of states): 51 s on 16 vCPUs (AMD EPYC).", "Our DFT code, r²SCAN+SOC single point with density of states (24 atoms, 32 k-points, 256-point k-mesh for the density of states): 92 s on 16 vCPUs (Intel Xeon).", "Together these used 4.5 vCPU-hours."]}}